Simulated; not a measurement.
{"formula": "CsV2Br8", "space_group": "P-1", "property": "band gap", "method": {"name": "HSE06, without phonons or spin–orbit coupling", "program": "The DFT code, with its own PAW data", "known_error": "In our tests on 44 magnetic insulators of 3d metals, HSE06 missed the measured gap, mostly an edge of absorption, by 0.7 eV on average, and was usually too wide."}, "notes": ["HSE06 can hold up moments and open a false gap in a compound that is really a metal, as many with one d electron or a mixed valence are.", "The remaining notes are on the crystal's structure and ground state.", "r²SCAN+U+rVV10 can choose the wrong magnetic order, or give one to a crystal that really has none.", "With a U, an order of the d orbitals can distort a crystal far more than it really does."], "caution": "The crystal's structure or ground state is in some doubt; see the notes after the results.", "structure": {"cell": {"a": 6.701, "b": 6.754, "c": 8.643, "alpha": 75.17, "beta": 82.76, "gamma": 80.25}, "sites": [["Cs", "1a", 0, 0, 0], ["V", "2i", 0.2296, 0.3542, 0.3092], ["Br", "2i", 0.1004, 0.5708, 0.774], ["Br", "2i", 0.2267, 0.1106, 0.5532], ["Br", "2i", 0.3285, 0.6634, 0.3207], ["Br", "2i", 0.4388, 0.2169, 0.1107]], "relaxed_in": "r²SCAN+U+rVV10 (U = 1 eV on V)", "starting_structure": "a calculated one from the Alexandria database"}, "values": {"band_gap_eV": 0.65, "gap_type": null, "least_direct_gap_eV": null, "sizes_of_the_largest_moments_within_atomic_spheres_μB": {"V": 1.78}}, "ground_state": {"method": "r²SCAN+U+rVV10", "program": "dft", "energy_above_hull_meV_per_atom": 86, "band_gap_eV": 0.0, "magnetic_order": "ferromagnetic", "kind_of_order_is_decided_in_this_method": false}, "notes_on_the_results": {"notes": ["By itself the majority spin has a gap of 0.65 eV, and the minority spin one of 2.90.", "The band edges were sought over the whole zone, but the least direct gap wasn't.", "HSE06's state is the lowest that the DFT code found in a search among other orbitals, spin states and valences, in the ground state's cell and magnetic order.", "It lies 5.1 meV per atom below the state that HSE06 reaches without a search, which has no gap.", "Atoms of V whose moments are alike in size in r²SCAN+U+rVV10, at about 1.48 μB, have from 1.15 to 1.78 μB in it.", "Its electrons have less symmetry than the structure, which wasn't relaxed in that state.", "A distortion would probably widen the gap.", "The search can miss a lower state, and doesn't try orders of the charges or orbitals that need a larger cell.", "The gap is from a k-mesh of 48 points, and changes by under 1% on one of 144.", "The structure was relaxed as a metal's, since r²SCAN+U+rVV10 leaves it no gap.", "The remaining notes are on the crystal's structure and ground state.", "The crystal's relaxation moved far from the starting structure.", "The crystal's relaxation began in space group C2/m with 11 atoms in the primitive cell, and didn't keep that symmetry.", "The magnetic order is undecided, since the lowest states are too close to rank with confidence.", "The ground state's Fermi level lies about 0.2 eV below a gap of about 1.3 eV, with 1 hole between them for every 11 atoms.", "The crystal comes out as a metal with its U, which suits insulators: a U favours moments, and an order of charges or orbitals that would open a gap can be missed."]}, "run_times": {"this_property": ["HSE06 single point (11 atoms, 48 k-points, spin-polarised): 69 s on 16 vCPUs (Intel Xeon).", "HSE06 search for a lower state of the electrons (11 atoms, 48 k-points, spin-polarised): 9.0 min on 16 vCPUs (Intel Xeon).", "HSE06 single point with a search for the band edges (11 atoms, 48 k-points, spin-polarised): 90 s on 16 vCPUs (Intel Xeon).", "HSE06 single point with a search for the band edges, on a denser k-mesh (11 atoms, 144 k-points, spin-polarised): 3.6 min on 16 vCPUs (Intel Xeon).", "Together these used 4.1 vCPU-hours."]}}